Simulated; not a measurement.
{"formula": "NiInZrSe3", "space_group": "P2_1/m", "property": "orbital make-up of the electronic states", "method": {"name": "r²SCAN, with Löwdin's projections of the states", "program": "our DFT code", "known_error": "In our tests on 61 crystals, our DFT code and VASP agreed within 0.05 eV on a centre and 1 point on a share nine times in ten, but another choice of orbitals often changes a share by 10 to 60% of itself, and typically moves a centre by 0.1 eV, or by 0.3 for an early metal's d and 0.7 for a metal's p."}, "notes": ["Our DFT code projects the states on free atoms' orbitals, made orthogonal by Löwdin's method, and our own script averages over energy, so counts and shares are approximate.", "A shell's centre is the mean energy of the middle 80% of its filled states, over all its element's atoms, and its marks are the means around their 10% and 90% points. Its count includes its share of the bonds, so a formally empty shell has one too.", "Energies are from the Fermi level, and states are counted down to −12 eV, or −17 for In 5s, In 5p, Zr 4d and Se 4p. A shell may have gaps between its marks, so its centre is a mean and needn't be a level. Weight in a distant band can pull a mark far out, and the centre too.", "Densities of states are of both spins, and are converged to about 5%, except beside narrow peaks and in dips. Those at the Fermi level are averaged over about 0.1 eV, so beside a steep edge they take in its tail.", "The rest of the states lies in shells that aren't named, such as most elements' outer s, or in no orbital, as between the atoms. Most metals' empty p shells aren't projected on, so their neighbours' counts and shares take in part of that weight.", "These states are calculated without spin–orbit coupling, which would split In 5p and Se 4p.", "The remaining notes are on the crystal's structure and ground state.", "Without a U, r²SCAN can turn an insulating sulfide or selenide with moments into a metal, as r²SCAN did GaV₄S₈ in our tests, though most such metals had no gap in HSE06 either."], "caution": "The crystal's structure or ground state is in some doubt; see the notes after the results.", "structure": {"cell": {"a": 8.816, "b": 3.788, "c": 9.159, "beta": 111.22}, "sites": [["Ni", "2e", 0.0856, 0.25, 0.0927], ["In", "2e", 0.22, 0.25, 0.7357], ["Zr", "2e", 0.6929, 0.25, 0.6697], ["Se", "2e", 0.1079, 0.25, 0.3638], ["Se", "2e", 0.5373, 0.25, 0.3437], ["Se", "2e", 0.7939, 0.25, 0.9784]], "relaxed_in": "r²SCAN", "starting_structure": "a calculated one from the Alexandria database"}, "values": {"filled_shells": {"Ni 3d": {"electrons_per_atom": 8.8, "centre_eV": -1.73, "lower_mark_eV": -3.8, "upper_mark_eV": -0.5}, "In 5s": {"electrons_per_atom": 1.8, "centre_eV": -3.6, "lower_mark_eV": -6.2, "upper_mark_eV": -1.1}, "In 5p": {"electrons_per_atom": 1.0, "centre_eV": null, "lower_mark_eV": null, "upper_mark_eV": -1.5}, "Zr 4d": {"electrons_per_atom": 2.8, "centre_eV": null, "lower_mark_eV": null, "upper_mark_eV": -0.8}, "Se 4p": {"electrons_per_atom": 4.6, "centre_eV": -3.55, "lower_mark_eV": -5.5, "upper_mark_eV": -1.3}}, "states_at_the_fermi_level_per_eV_per_atom": 0.41, "mean_states_per_eV_per_atom_in_ranges_from_the_fermi_level": {"−1.5 to 0 eV": 0.76, "−0.3 to 0 eV": 0.57, "0 to 0.3 eV": 0.36, "0 to 1.5 eV": 0.29}, "shares_at_the_fermi_level_percent": {"Ni 3d": 53, "Se 4p": 27, "Zr 4d": 10, "In 5s": 5, "In 5p": 2, "the rest": 3}, "states_at_the_fermi_level_per_eV_per_atom_of_its_element": {"Ni 3d": 1.31, "In 5s": 0.11, "In 5p": 0.05, "Zr 4d": 0.25, "Se 4p": 0.22}}, "ground_state": {"method": "r²SCAN", "program": "our DFT code", "energy_above_hull_meV_per_atom": 91, "magnetic_order": "antiferromagnetic", "kind_of_order_is_decided_in_this_method": false}, "notes_on_the_results": {"notes": ["Part of In 5p lies far down, among the s bands, which pull its lower mark down to −13.7 eV, and can pull its centre too, which comes out at −5.69 eV, so neither is given as a value.", "Part of Zr 4d lies far down, among the s bands, which pull its lower mark down to −9.1 eV, and can pull its centre too, which comes out at −3.25 eV, so neither is given as a value.", "Within 1.5 eV of the Fermi level the density of states, per eV and atom and averaged over about 0.1 eV, is highest (1.14) at −1.10 eV. Within 1.5 eV of the Fermi level it is lowest (0.12) at +0.65 eV.", "The remaining notes are on the crystal's structure and ground state.", "The magnetic order is undecided, since the lowest states are too close to rank with confidence. DFT often gives a metal weak moments that the real one lacks, so this one's may not be real."]}, "run_times": {"this_property": ["Our DFT code, r²SCAN single point with density of states (24 atoms, 108 k-points, 595-point k-mesh for the density of states, spin-polarised): 7.2 min on 16 vCPUs (Intel Xeon)."]}}